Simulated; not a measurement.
{"material": "amorphous La₂Ti₂O₇ on InGaAs₂", "family": "amorphous insulators on silicon, germanium and other cubic channels", "design": {"channel": "InGaAs2", "host": "Ti", "guest": "La", "share": 0.5, "nitrogen": 0}, "what": "one cell of amorphous La₂Ti₂O₇", "formula": "La18Ti18O63", "method": "Quenched from the melt with the learned potential PET-MAD, which also gave the vibrations, and relaxed with its cell in r²SCAN (our DFT code). The gap with vibrations is from one snapshot, so its difference from the gap at rest is noisy. A gap is at Γ. It passes over one filled level for every 20 anions, and up to as many empty ones that are spread over fewer than ten atoms. The optical permittivity is from r²SCAN in VASP.", "check_against_measurements": {"summary": "This method failed its check, against internal photoemission from one group on 12 channels and photoemission from seven groups on silicon. Between channels, a change in the insulator's conduction edge over the channel's valence edge was 0.68 eV off (root mean square), where 0.5 was allowed and predicting no change gives 0.70. A change of insulator was 0.69 eV off for electrons, against 0.64, and 0.87 for holes, against 0.92. Without silica, both were about twice as far off as predicting no change. Against internal photoemission, the conduction edges of insulators other than silica lay 0.5 eV too low on silicon, on average, and 0.5 eV too high on germanium. Barriers for holes were 0.7 eV too high on average, and Al₂O₃'s and HfO₂'s on silicon 0.9 to 2.3 eV too high. Nine of the alloy channels weren't compared, SiGe among them. The channel's gap, which the barrier for electrons subtracts, is unchecked, as are the density, the permittivity and the bonds.", "properties": {}}, "caveats": ["By our own rule, a cell is partly crystallised if its cations' strongest Bragg peak is over half a perfect crystal's. Glassy ones have 0.15 to 0.4 of it, and some lie between.", "The hybrid's gaps of these glasses can miss those of real films by about 2 eV either way. Silica's is 9.9 eV against a measured 8.9 (Afanas'ev and Stesmans, 2000)."], "quench_ps": 13.8, "partly_crystallised": false, "density_g_cm3": 4.937, "optical_permittivity_zz": 4.293, "gap_ev": {"r2scan": 3.751, "hse06": 4.786, "dielectric_dependent_pbe0": 5.387, "dielectric_dependent_pbe0_with_vibrations": 5.04}, "cations": {"La": {"anions_around": 6.833, "median_bond_angstrom": 2.469}, "Ti": {"anions_around": 5.167, "median_bond_angstrom": 1.902}}, "largest_force_left_ev_angstrom": 0.039, "structure_from_learned_potential": {"lattice_angstrom": [[11.327, 0.0, 0.0], [0.0, 11.327, 0.0], [0.0, 0.0, 11.327]], "sites_fractional": [["La", 0.5908, 0.5758, 0.0787], ["La", 0.6071, 0.545, 0.6113], ["La", 0.8962, 0.1215, 0.8253], ["Ti", 0.9994, 0.8742, 0.0773], ["Ti", 0.8551, 0.3817, 0.07], ["O", 0.9471, 0.3993, 0.1992], ["O", 0.8072, 0.6042, 0.5919], ["La", 0.9156, 0.2734, 0.5087], ["O", 0.1244, 0.2283, 0.4125], ["O", 0.5557, 0.1598, 0.5428], ["O", 0.6721, 0.2152, 0.8243], ["O", 0.0607, 0.1522, 0.6465], ["O", 0.337, 0.3711, 0.3198], ["La", 0.3835, 0.2612, 0.1582], ["O", 0.71, 0.4863, 0.8493], ["O", 0.787, 0.2486, 0.326], ["O", 0.9704, 0.4848, 0.4519], ["O", 0.6859, 0.3455, 0.0436], ["Ti", 0.26, 0.983, 0.2534], ["O", 0.2882, 0.132, 0.7696], ["Ti", 0.7573, 0.88, 0.9131], ["O", 0.4703, 0.3699, 0.9613], ["La", 0.5386, 0.7919, 0.33], ["O", 0.115, 0.6381, 0.2579], ["Ti", 0.1103, 0.0734, 0.4944], ["O", 0.8802, 0.2219, 0.0463], ["Ti", 0.8121, 0.7336, 0.4945], ["Ti", 0.1641, 0.2336, 0.7519], ["O", 0.1729, 0.3578, 0.1288], ["O", 0.7389, 0.7071, 0.3543], ["O", 0.4664, 0.0625, 0.0624], ["O", 0.9401, 0.0218, 0.172], ["O", 0.5423, 0.721, 0.7023], ["O", 0.9174, 0.9305, 0.9459], ["O", 0.954, 0.7672, 0.4297], ["Ti", 0.1222, 0.423, 0.9917], ["Ti", 0.2593, 0.9831, 0.6798], ["O", 0.2997, 0.6821, 0.7722], ["O", 0.4341, 0.5888, 0.2212], ["O", 0.3266, 0.8364, 0.2774], ["Ti", 0.5316, 0.0737, 0.3892], ["O", 0.07, 0.7491, 0.9993], ["O", 0.6717, 0.4697, 0.2753], ["O", 0.506, 0.6398, 0.4559], ["La", 0.2558, 0.0407, 0.959], ["La", 0.351, 0.2695, 0.5083], ["Ti", 0.6543, 0.2475, 0.6439], ["O", 0.9531, 0.0715, 0.4467], ["La", 0.3445, 0.4769, 0.8141], ["O", 0.9048, 0.7965, 0.1768], ["O", 0.5012, 0.9411, 0.4692], ["La", 0.035, 0.1889, 0.2033], ["O", 0.1716, 0.9342, 0.8118], ["O", 0.3917, 0.9058, 0.7134], ["O", 0.7727, 0.9545, 0.7754], ["O", 0.2506, 0.3479, 0.6605], ["O", 0.693, 0.9707, 0.0344], ["Ti", 0.8367, 0.5754, 0.8976], ["Ti", 0.6572, 0.3451, 0.3642], ["Ti", 0.9685, 0.5348, 0.6157], ["O", 0.3861, 0.0855, 0.3172], ["O", 0.7406, 0.868, 0.5281], ["O", 0.8055, 0.5516, 0.0694], ["O", 0.3719, 0.8527, 0.9693], ["O", 0.7892, 0.166, 0.6402], ["La", 0.5955, 0.9318, 0.661], ["Ti", 0.4224, 0.5248, 0.3722], ["La", 0.1013, 0.7454, 0.7911], ["O", 0.558, 0.2345, 0.2855], ["O", 0.5434, 0.3715, 0.722], ["O", 0.9802, 0.3898, 0.673], ["O", 0.9575, 0.4385, 0.952], ["O", 0.1435, 0.91, 0.5826], ["O", 0.941, 0.6092, 0.783], ["O", 0.2801, 0.5653, 0.4339], ["O", 0.7159, 0.3585, 0.539], ["O", 0.5769, 0.8719, 0.8739], ["O", 0.1419, 0.9753, 0.3545], ["La", 0.8536, 0.9388, 0.3319], ["La", 0.898, 0.6069, 0.2553], ["La", 0.2556, 0.7133, 0.1055], ["Ti", 0.5229, 0.9123, 0.0242], ["O", 0.2073, 0.5524, 0.9715], ["O", 0.0944, 0.6353, 0.6081], ["O", 0.4682, 0.6264, 0.9212], ["O", 0.0823, 0.1639, 0.8842], ["O", 0.2049, 0.3452, 0.8818], ["O", 0.5121, 0.4109, 0.4606], ["La", 0.1651, 0.7507, 0.4438], ["La", 0.6983, 0.1454, 0.1382], ["O", 0.7655, 0.7182, 0.9167], ["La", 0.1435, 0.4465, 0.3306], ["O", 0.2284, 0.1253, 0.1551], ["Ti", 0.6133, 0.3508, 0.8857], ["Ti", 0.4365, 0.754, 0.8221], ["O", 0.5556, 0.7882, 0.1228], ["O", 0.2728, 0.087, 0.5453], ["O", 0.6448, 0.0034, 0.2963], ["O", 0.1663, 0.913, 0.1206]]}, "structure_after_r2scan": {"lattice_angstrom": [[11.237, 0.311, -0.21], [0.311, 11.511, -0.01], [-0.21, -0.01, 11.376]], "sites_fractional": [["La", 0.5772, 0.5562, 0.0852], ["La", 0.6137, 0.5339, 0.624], ["La", 0.9388, 0.0524, 0.7698], ["Ti", 0.9761, 0.895, 0.0896], ["Ti", 0.8598, 0.3881, 0.087], ["O", 0.953, 0.4175, 0.2177], ["O", 0.8175, 0.5883, 0.5998], ["La", 0.9299, 0.2876, 0.5044], ["O", 0.1449, 0.2528, 0.414], ["O", 0.5681, 0.1527, 0.533], ["O", 0.684, 0.2234, 0.8045], ["O", 0.0723, 0.1543, 0.6308], ["O", 0.3509, 0.3748, 0.32], ["La", 0.3866, 0.2753, 0.154], ["O", 0.7094, 0.489, 0.8467], ["O", 0.7884, 0.2802, 0.3304], ["O", 0.9984, 0.4908, 0.4812], ["O", 0.6966, 0.3473, 0.0416], ["Ti", 0.3004, 0.0098, 0.2291], ["O", 0.2703, 0.1218, 0.7718], ["Ti", 0.7337, 0.887, 0.9056], ["O", 0.4782, 0.3715, 0.969], ["La", 0.5598, 0.7823, 0.324], ["O", 0.1335, 0.6559, 0.2792], ["Ti", 0.1372, 0.0814, 0.4686], ["O", 0.8998, 0.2362, 0.0716], ["Ti", 0.8183, 0.6944, 0.4756], ["Ti", 0.1384, 0.2535, 0.7466], ["O", 0.185, 0.3829, 0.1349], ["O", 0.7538, 0.6522, 0.337], ["O", 0.4202, 0.0249, 0.0861], ["O", 0.9122, 0.0393, 0.186], ["O", 0.531, 0.7087, 0.7013], ["O", 0.8969, 0.9379, 0.9489], ["O", 0.9553, 0.7568, 0.4311], ["Ti", 0.124, 0.4345, 0.9956], ["Ti", 0.2426, 0.9928, 0.6746], ["O", 0.2907, 0.6752, 0.7669], ["O", 0.4145, 0.6069, 0.226], ["O", 0.3504, 0.8586, 0.2511], ["Ti", 0.5446, 0.0708, 0.387], ["O", 0.0286, 0.7412, 0.0469], ["O", 0.5901, 0.4507, 0.2664], ["O", 0.5245, 0.6339, 0.4502], ["La", 0.2323, 0.0392, 0.9502], ["La", 0.3568, 0.2742, 0.5146], ["Ti", 0.6835, 0.2189, 0.6381], ["O", 0.9748, 0.1065, 0.414], ["La", 0.341, 0.4696, 0.8172], ["O", 0.8808, 0.8327, 0.2004], ["O", 0.503, 0.9373, 0.452], ["La", 0.0456, 0.1845, 0.2153], ["O", 0.1266, 0.9328, 0.7876], ["O", 0.3669, 0.8957, 0.704], ["O", 0.7474, 0.9457, 0.7618], ["O", 0.2562, 0.3409, 0.6705], ["O", 0.6605, 0.9791, 0.0247], ["Ti", 0.8289, 0.5783, 0.9057], ["Ti", 0.6396, 0.3358, 0.3637], ["Ti", 0.9815, 0.5303, 0.6397], ["O", 0.3918, 0.1069, 0.3183], ["O", 0.7255, 0.823, 0.502], ["O", 0.7909, 0.5587, 0.0705], ["O", 0.3527, 0.8387, 0.9578], ["O", 0.8133, 0.1336, 0.6096], ["La", 0.5744, 0.8937, 0.6469], ["Ti", 0.4362, 0.524, 0.3707], ["La", 0.1005, 0.7284, 0.8352], ["O", 0.5695, 0.2183, 0.28], ["O", 0.5248, 0.3934, 0.7397], ["O", 0.0126, 0.3786, 0.6929], ["O", 0.9565, 0.4488, 0.9723], ["O", 0.1348, 0.9326, 0.5455], ["O", 0.9488, 0.5968, 0.8031], ["O", 0.2965, 0.5573, 0.4505], ["O", 0.7273, 0.3455, 0.5616], ["O", 0.5589, 0.8638, 0.8699], ["O", 0.1688, 0.0204, 0.3218], ["La", 0.8672, 0.9492, 0.3706], ["La", 0.9265, 0.643, 0.2149], ["La", 0.2512, 0.7236, 0.1279], ["Ti", 0.5065, 0.8975, 0.0244], ["O", 0.1949, 0.5686, 0.9673], ["O", 0.0882, 0.6448, 0.6397], ["O", 0.4657, 0.6185, 0.9181], ["O", 0.0609, 0.1721, 0.8646], ["O", 0.2018, 0.3431, 0.8938], ["O", 0.52, 0.4043, 0.4759], ["La", 0.1672, 0.7295, 0.479], ["La", 0.728, 0.1391, 0.1365], ["O", 0.7713, 0.7294, 0.9081], ["La", 0.1525, 0.4506, 0.3353], ["O", 0.2318, 0.1448, 0.1334], ["Ti", 0.6179, 0.3549, 0.8786], ["Ti", 0.4237, 0.7427, 0.8242], ["O", 0.5588, 0.776, 0.1148], ["O", 0.2889, 0.0876, 0.5444], ["O", 0.6672, 0.0029, 0.3054], ["O", 0.1377, 0.9311, 0.1009]]}, "run_times": ["r²SCAN and HSE06 on the channel's crystal in our DFT code (8 atoms): 279 s on 16 vCPUs (AMD EPYC).", "melt, quench and vibrations of the glass with PET-MAD, 6 runs (99 atoms): 1,944 to 2,293 s each on 4 vCPUs (AMD EPYC).", "r²SCAN relaxation of the glass in our DFT code, 6 runs (99 atoms): 175 to 718 s each on 16 vCPUs (AMD EPYC, Intel Xeon).", "levels of the glass in our DFT code, once with HSE06 and twice with dielectric-dependent PBE0, 6 runs (99 atoms): 275 to 429 s each on 16 vCPUs (AMD EPYC, Intel Xeon).", "melt and quench of the insulator on the channel with PET-MAD, 10 runs (232 atoms): 532 to 1,101 s each on 16 vCPUs (AMD EPYC, Intel Xeon).", "r²SCAN relaxation of the stack in our DFT code, 10 runs (232 atoms): 402 to 1,232 s each on 16 vCPUs (AMD EPYC, Intel Xeon)."]}